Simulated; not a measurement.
{"formula": "AgInZrSe3", "space_group": "P2_1/m", "property": "band gap under pressure", "method": {"name": "r²SCAN+rVV10, from cells of slightly less and more volume with the shape and atoms relaxed, at 0 K", "program": "dft", "known_error": "In our tests of r²SCAN on nine mostly stiff crystals without moments, the gap's dE/d ln V was on average 1.0 eV from the measured one and its dE/dP 7 meV per GPa, though a soft crystal's error per GPa can be many times that."}, "notes": ["The remaining notes are on the crystal's structure and ground state.", "r²SCAN+rVV10 puts Cu's and Ag's filled d levels too high, so such a compound's gap is typically 0.6 to 1.1 eV too narrow, and can close."], "values": {"gap_slope_with_pressure_meV_per_GPa": -125, "gap_slope_with_log_volume_eV": 4.65, "least_direct_gap_slope_with_log_volume_eV": 4.08, "hydrostatic_bulk_modulus_GPa": 37.1}, "structure": {"cell": {"a": 8.455, "b": 3.914, "c": 9.427, "beta": 107}, "sites": [["Ag", "2e", 0.0712, 0.25, 0.1065], ["In", "2e", 0.2279, 0.25, 0.7668], ["Zr", "2e", 0.6863, 0.25, 0.6592], ["Se", "2e", 0.1137, 0.25, 0.3895], ["Se", "2e", 0.5451, 0.25, 0.3543], ["Se", "2e", 0.7366, 0.25, 0.9509]], "relaxed_in": "r²SCAN+rVV10", "starting_structure": "a calculated one from the Alexandria database"}, "ground_state": {"method": "r²SCAN+rVV10", "program": "dft", "energy_above_hull_meV_per_atom": 110, "band_gap_eV": 0.47, "magnetic_order": "none"}, "notes_on_the_results": {"notes": ["With 2% less and more volume (steps of 0.02 in ln V), and the shape and atoms relaxed, the pressure changes by +0.78 and −0.70 GPa, which is a bulk modulus of 37.1 GPa. Each 1% of volume changes a by 0.55%, b by 0.21% and c by 0.30%, and the angles too.", "The r²SCAN+rVV10 gap changes by −95 meV when squeezed and by +91 meV when stretched, so dE/d ln V is 4.65 eV and dE/dP is −125.3 meV per GPa.", "The least direct gap changes by −83 meV when squeezed and by +80 meV when stretched, so its dE/d ln V is 4.08 eV and its dE/dP is −110.0 meV per GPa."]}, "run_times": {"this_property": ["r²SCAN+rVV10 relaxation in a fixed cell, 9 runs (12 atoms, 140 k-points): from 12 s (3 steps) to 82 s (5 steps) on 16 vCPUs, summing to 6.7 min.", "r²SCAN+rVV10 single point with band energies, 3 runs (12 atoms, bands at 51 k-points): from 15 s (72 k-points) to 22 s (80 k-points) on 16 vCPUs (Intel Xeon), summing to 55 s.", "Together these used 2.0 vCPU-hours."]}}